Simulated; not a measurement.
{"formula": "NaBa3PaO6", "space_group": "R-3c", "property": "lattice thermal conductivity", "of": {"temperature_K": 300}, "method": {"name": "the phonons' Boltzmann equation with three-phonon, four-phonon and isotope scattering, and wave-like tunnelling between branches, on forces from r²SCAN", "program": "The DFT code, phono3py 4.13 and FourPhonon 1.3, with our own scripts for the force constants", "known_error": "In our test of r²SCAN near 300 K on 7 crystals with such strongly damped phonons, it was typically a factor of 1.4 from the measured value, and mostly too low."}, "notes": ["The crystal is taken as perfectly ordered, and any mixing of its elements on one kind of site, as in a solid solution, would usually lower the conductivity, and greatly if their masses differ widely.", "The conductivity is a mean over directions, for the perfect lattice as it is at 0 K, whether or not that survives to this temperature.", "The force constants were fitted to the forces in 64 randomly displaced supercells, with Born charges found by perturbation theory with r²SCAN.", "The strongest bonds set the cubic forces' share, which says little of a loosely held atom.", "The carriers' medians are weighted by the heat that each mode carries, and that of the free path needn't be the product of the other two. These medians follow whichever modes still carry the heat, so more scattering can raise them.", "Branches are counted from the lowest at each wavevector.", "The phonons' mesh has 375 wavevectors, and a listed mode's share of the heat is that of all its equivalent wavevectors together. The modes nearest Γ also stand for the longer waves that the mesh misses, so their shares, and those of the lowest frequencies, depend on the mesh.", "Tunnelling between branches is in the conductivity, and is left out of the shares of the heat and of the medians.", "Pa is taken as one isotope, and the defects that radioactive decay leaves in a real crystal, which lower its conductivity, are left out.", "Wavevectors q are in the reciprocal axes of the conventional cell.", "The vibrations are calculated without spin–orbit coupling, which can shift them with such heavy atoms.", "The remaining notes are on the crystal's structure and ground state.", "Few compounds of Pa have been made, so a missing competing phase is likelier than usual.", "Where empty 5f levels set the gap, that in r²SCAN can be far narrower than a hybrid functional's, and we haven't tested it against measurement.", "With spin–orbit coupling a gap in r²SCAN is usually too narrow, so it needn't be nearer the real one than the gap without."], "caution": "Some of these results are doubtful; see the notes after them.", "values": {"conductivity_W_per_m_K": 2.3, "conductivity_by_axis_W_per_m_K": {"a": 2.2, "b": 2.2, "c": 2.5}, "isotopically_pure_conductivity_W_per_m_K": 2.3, "conductivity_in_100_nm_grains_W_per_m_K": 1.8, "conductivity_by_axis_within_one_100_nm_grain_W_per_m_K": {"a": 1.7, "b": 1.7, "c": 2.0}, "frequency_below_which_heat_is_carried_in_100_nm_grains_cm-1": {"50%": 50, "90%": 393}, "percent_of_heat_by_the_lowest_three_branches_in_100_nm_grains": 63, "lattice_thermal_diffusivity_mm2_per_s": 1.1, "isochoric_heat_capacity_MJ_per_m3_K": 2.01, "heat_carriers": {"median_free_path_nm": 25, "median_speed_km_per_s": 2.2, "median_lifetime_ps": 9.9, "percent_of_heat_capacity_that_carries_half_the_heat": 0.82}, "frequency_below_which_heat_is_carried_cm-1": {"50%": 40, "90%": 295}, "percent_of_heat_by_frequency_cm-1": {"0 to 50": 61, "50 to 100": 20, "100 to 150": 5, "150 to 200": 1, "200 to 250": 1, "250 to 300": 2, "300 to 350": 1, "350 to 400": 1, "400 to 450": 2, "over 450": 5}, "percent_of_heat_by_branch": {"1": 19, "2": 29, "3": 25, "4": 2, "5": 1, "6": 1, "7 to 66": 23}, "modes_that_carry_the_most_heat": [{"branch": 3, "at": "q = (1/5, 0, 0)", "equivalent_wavevectors": 6, "frequency_cm-1": 31, "speed_km_per_s": 4.1, "lifetime_ps": 27, "percent_of_heat": 7.7}, {"branch": 2, "at": "q = (1/5, 0, 0)", "equivalent_wavevectors": 6, "frequency_cm-1": 16, "speed_km_per_s": 2.2, "lifetime_ps": 56, "percent_of_heat": 4.5}, {"branch": 2, "at": "q = (0, 1/5, 1/5)", "equivalent_wavevectors": 6, "frequency_cm-1": 22, "speed_km_per_s": 2.4, "lifetime_ps": 42, "percent_of_heat": 3.5}, {"branch": 2, "at": "q = (1/5, 0, 1/5)", "equivalent_wavevectors": 6, "frequency_cm-1": 23, "speed_km_per_s": 2.5, "lifetime_ps": 39, "percent_of_heat": 3.4}, {"branch": 3, "at": "q = (1/5, 0, 1/5)", "equivalent_wavevectors": 6, "frequency_cm-1": 38, "speed_km_per_s": 3.9, "lifetime_ps": 14, "percent_of_heat": 2.9}, {"branch": 3, "at": "q = (0, 1/5, 1/5)", "equivalent_wavevectors": 6, "frequency_cm-1": 38, "speed_km_per_s": 3.9, "lifetime_ps": 13, "percent_of_heat": 2.8}, {"branch": 3, "at": "q = (0, 0, 1/5)", "equivalent_wavevectors": 2, "frequency_cm-1": 25, "speed_km_per_s": 4.5, "lifetime_ps": 28, "percent_of_heat": 2.5}, {"branch": 1, "at": "q = (1/5, 0, 0)", "equivalent_wavevectors": 6, "frequency_cm-1": 16, "speed_km_per_s": 2.1, "lifetime_ps": 28, "percent_of_heat": 2.2}], "heat_capacity_weighted_anharmonic_linewidth_percent_of_frequency": 5.0, "cubic_forces_at_classical_thermal_displacements_percent_of_harmonic": 17, "four_phonon_percent_of_heat_carrying_phonons_scattering": 10, "tunnelling_percent_of_conductivity": 17}, "structure": {"cell": {"a": 10.667, "c": 12.235}, "sites": [["Na", "6a", 0, 0, 0.25], ["Ba", "18e", 0.3436, 0, 0.25], ["Pa", "6b", 0, 0, 0], ["O", "36f", 0.029, 0.1805, 0.3971]], "relaxed_in": "r²SCAN", "starting_structure": "a guess, made by putting other elements into another crystal's structure, and relaxing or resizing it with learned potentials"}, "ground_state": {"method": "r²SCAN", "program": "dft", "energy_above_hull_meV_per_atom": 0, "magnetic_order": "none"}, "notes_on_the_results": {"notes": ["The conductivity would be 10% higher without four-phonon scattering, and unchanged in the relaxation-time approximation.", "Our own correction for the longest sound waves, which phono3py's mesh samples poorly, gives 12% of the conductivity.", "The grains' walls are taken to scatter every phonon. The conductivity in grains includes 0.40 W/(m K) of tunnelling, which was calculated again with the walls' scattering added to the modes' widths. The values by axis within one grain include tunnelling.", "Tunnelling isn't calculated again for the mean values without four-phonon scattering and with one isotope of each element, but is held at 0.40 W/(m K).", "By the fitted force constants, the lowest optical mode at Γ is 71 cm⁻¹, moving the atoms mostly perpendicular to c, with 83% of its kinetic energy on Ba and 12% on Pa; and the lowest mode of the waves that double the cell, at q = (1/2, 0, 1/2), is 47 cm⁻¹, moving the atoms mostly perpendicular to c, with 58% of its kinetic energy on Ba, 26% on Pa and 13% on O. A mode can be low because its atoms are heavy, so these shares needn't show which atom is held most loosely.", "At 300 K its phonons are strongly damped. Heat then also shifts their frequencies, which is left out, and can change the value by a third or more.", "A separate calculation of its harmonic spectrum, by frozen waves, found no imaginary mode at its own wavevectors."]}, "run_times": {"this_property": ["Drawing of randomly displaced supercells: 3 s on 4 vCPUs (Intel Xeon).", "r²SCAN single point, 68 runs: from 9 s (66 atoms, 4 k-points) to 72 s (110 atoms, 2×2×2 k-mesh) on 16 vCPUs, summing to 26 min.", "r²SCAN DFPT permittivity and Born charges with their ground state (22 atoms, 3×3×3 k-mesh, 4×4×4 k-mesh for the field's response in a reduced basis): 2.6 min on 16 vCPUs (Intel Xeon).", "phono3py and FourPhonon, phonon Boltzmann transport with three-phonon scattering and randomly sampled four-phonon processes, after a fit of force constants to given forces (22 atoms, 375 three-phonon q-points): 7.0 min on 16 vCPUs (Intel Xeon).", "Together these used 9.5 vCPU-hours."]}}